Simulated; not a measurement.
{"formula": "FeSb(PO4)2", "space_group": "P2_1/m", "property": "orbital make-up of the electronic states", "method": {"name": "r²SCAN+U+rVV10 (U = 2.5 eV on Fe), with Löwdin's projections of the states", "program": "our DFT code", "known_error": "In our tests on eleven compounds of Cr to Ni, VASP's U, which acts on other orbitals than our DFT code's, gave the d states 1 to 9 points more of the valence edge, in one made the lowest empty state another band's, and moved the d states' centre up by up to 0.4 eV and the anion's p down by up to 0.6 in the five where those were compared, while another choice of orbitals often changes a share by 10 to 60% of itself."}, "notes": ["Our DFT code projects the states on free atoms' orbitals, made orthogonal by Löwdin's method, and our own script averages over energy, so counts and shares are approximate.", "A shell's centre is the mean energy of the middle 80% of its filled states, over all its element's atoms, and its marks are the means around their 10% and 90% points. Its count includes its share of the bonds, so a formally empty shell has one too.", "What a shell has below the lowest energy that is counted, as in the 2s bands of N, O and F, is left out, so its count can be short.", "Energies are from the valence-band top, and states are counted down to −12 eV, or −17 for Sb 5s. A shell may have gaps between its marks, so its centre is a mean and needn't be a level. Weight in a distant band can pull a mark far out, and the centre too.", "The U lowers the filled states of the shell that it acts on and raises the empty ones, so these figures depend on its size.", "The shares of the highest filled and the lowest empty state are means over any states that are degenerate with them. Those within 0.3 eV can differ, since a flatter band nearby can outweigh that state.", "The rest of the states lies in shells that aren't named, such as most elements' outer s, or in no orbital, as between the atoms. Most metals' empty p shells aren't projected on, so their neighbours' counts and shares take in part of that weight.", "These states are calculated without spin–orbit coupling, which would split Sb 5p.", "The remaining notes are on the crystal's structure and ground state.", "In our tests on oxides, the gap in r²SCAN with a U missed measured ones by 0.5 eV on average, and was about as often too wide as too narrow.", "r²SCAN+U+rVV10 can choose the wrong magnetic order, or give one to a crystal that really has none."], "caution": "The crystal's structure or ground state is in some doubt; see the notes after the results.", "values": {"filled_shells": {"Fe 3d": {"electrons_per_atom": 5.6, "centre_eV": -6.31, "lower_mark_eV": -7.9, "upper_mark_eV": -2.4}, "Sb 5s": {"electrons_per_atom": 1.7, "centre_eV": -5.61, "lower_mark_eV": -10.3, "upper_mark_eV": -0.3}, "Sb 5p": {"electrons_per_atom": 1.4, "centre_eV": -4.33, "lower_mark_eV": -7.9, "upper_mark_eV": -0.5}, "P 3p": {"electrons_per_atom": 1.0, "centre_eV": -5.61, "lower_mark_eV": -7.6, "upper_mark_eV": -3.0}, "O 2p": {"electrons_per_atom": 5.0, "centre_eV": -3.49, "lower_mark_eV": -7.4, "upper_mark_eV": -1.0}}, "shares_within_0.3_eV_of_the_valence_band_top_percent": {"O 2p": 57, "Sb 5s": 24, "Sb 5p": 13, "Fe 3d": 3, "P 3p": 1, "the rest": 3}, "shares_within_0.3_eV_of_the_conduction_band_bottom_percent": {"Fe 3d": 88, "O 2p": 8, "P 3p": 1, "Sb 5p": 1, "the rest": 2}, "shares_of_the_highest_filled_state_percent": {"O 2p": 53, "Sb 5s": 25, "Sb 5p": 13, "Fe 3d": 5, "P 3p": 1, "the rest": 2}, "shares_of_the_lowest_empty_state_percent": {"Fe 3d": 89, "O 2p": 7, "Sb 5p": 1, "P 3p": 1, "the rest": 2}}, "structure": {"cell": {"a": 4.86, "b": 6.319, "c": 9.874, "beta": 99.29}, "sites": [["Fe", "2e", 0.1522, 0.25, 0.2087], ["Sb", "2e", 0.2713, 0.25, 0.6723], ["P", "2e", 0.7583, 0.25, 0.3966], ["P", "2e", 0.854, 0.25, 0.8918], ["O", "2e", 0.1538, 0.25, 0.8553], ["O", "2e", 0.442, 0.25, 0.3724], ["O", "2e", 0.8603, 0.25, 0.5501], ["O", "2e", 0.8852, 0.25, 0.0479], ["O", "4f", 0.1166, 0.5678, 0.6798], ["O", "4f", 0.3025, 0.55, 0.1694]], "relaxed_in": "r²SCAN+U+rVV10 (U = 2.5 eV on Fe)", "starting_structure": "a calculated one from the Materials Project"}, "ground_state": {"method": "r²SCAN+U+rVV10", "program": "our DFT code", "energy_above_hull_meV_per_atom": 44, "magnetic_order": "antiferromagnetic"}, "notes_on_the_results": {"notes": ["The remaining notes are on the crystal's structure and ground state.", "The crystal's relaxation moved far from the starting structure.", "The crystal's strongest bonds, judged by their lengths, formed layers before its relaxation, and now form a three-dimensional network."]}, "run_times": {"this_property": ["Our DFT code, r²SCAN+U+rVV10 single point with density of states (48 atoms, 54 k-points, 360-point k-mesh for the density of states, spin-polarised): 4.9 min on 16 vCPUs (AMD EPYC)."]}}